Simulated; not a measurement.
{"formula": "C18H26F12HgN2P2S2", "space_group": "P-1", "property": "band gap", "method": {"name": "HSE06, without phonons or spin–orbit coupling, but for the values that name the coupling", "program": "dft", "known_error": ""}, "notes": ["The change that spin–orbit coupling makes to the gap is from HSE06 made self-consistent with it.", "Coordinates of k are in the reciprocal axes of the conventional cell."], "structure": {"cell": {"a": 5.954, "b": 8.333, "c": 12.905, "alpha": 74.58, "beta": 81.85, "gamma": 87}, "sites": [["N", "2i", 0.3839, 0.6832, 0.6791], ["H", "2i", 0.0537, 0.6774, 0.6391], ["H", "2i", 0.0782, 0.7963, 0.7335], ["H", "2i", 0.0898, 0.5734, 0.7761], ["H", "2i", 0.1925, 0.5198, 0.0368], ["H", "2i", 0.3623, 0.552, 0.1905], ["H", "2i", 0.3725, 0.9513, 0.7592], ["H", "2i", 0.3654, 0.1696, 0.4329], ["H", "2i", 0.366, 0.4749, 0.3779], ["H", "2i", 0.3617, 0.5289, 0.5773], ["H", "2i", 0.3822, 0.9418, 0.6019], ["H", "2i", 0.3982, 0.4193, 0.7117], ["H", "2i", 0.3781, 0.8088, 0.5148], ["H", "2i", 0.4535, 0.0175, 0.0895], ["Hg", "1a", 0, 0, 0], ["C", "2i", 0.1305, 0.6831, 0.7096], ["C", "2i", 0.2893, 0.4166, 0.0808], ["C", "2i", 0.3107, 0.2671, 0.0509], ["C", "2i", 0.3871, 0.4353, 0.1685], ["C", "2i", 0.4358, 0.1362, 0.1096], ["C", "2i", 0.4512, 0.5268, 0.6455], ["C", "2i", 0.4503, 0.8278, 0.5833], ["C", "2i", 0.4657, 0.8463, 0.8033], ["C", "2i", 0.4921, 0.6969, 0.7737], ["P", "2i", 0.05, 0.8089, 0.3434], ["S", "2i", 0.1902, 0.2542, 0.9356], ["F", "2i", 0.0226, 0.9438, 0.228], ["F", "2i", 0.0386, 0.6591, 0.2865], ["F", "2i", 0.0607, 0.9593, 0.3993], ["F", "2i", 0.0744, 0.6744, 0.4579], ["F", "2i", 0.2233, 0.194, 0.6268], ["F", "2i", 0.3218, 0.8122, 0.3126]], "relaxed_in": "r²SCAN+rVV10", "starting_structure": "a measured one from the Crystallography Open Database"}, "values": {"band_gap_eV": 3.76, "gap_type": "direct", "valence_top_at": "zone-boundary point k = (0.5, 0, 0)", "conduction_bottom_at": "zone-boundary point k = (0.5, 0, 0)", "least_direct_gap_eV": 3.76, "band_gap_with_spin_orbit_eV": 3.76, "least_direct_gap_with_spin_orbit_eV": 3.76}, "ground_state": {"method": "r²SCAN+rVV10", "program": "dft", "energy_above_hull_meV_per_atom": 110, "band_gap_eV": 2.95, "band_gap_with_spin_orbit_eV": 2.96, "magnetic_order": "none"}, "notes_on_the_results": {"notes": ["The valence bands are as high at a point near k = (0.32, 0.16, −0.03), to within 0.01 eV.", "The conduction bands are as low at the zone-boundary point k = (0.5, 0, 0.5), to within 0.01 eV.", "The remaining notes are on the crystal's structure and ground state.", "Its volume ends 6% smaller than in the measured structure from which it began. The calculation leaves out thermal and zero-point expansion."]}, "run_times": {"this_property": ["HSE06 single point with band energies (63 atoms, 20 k-points, bands at 7 k-points): 58 s on 32 vCPUs (Intel Xeon).", "HSE06 single point with band energies (63 atoms, 8 k-points, bands at 2 k-points): 27 s on 16 vCPUs (AMD EPYC).", "HSE06+SOC single point with band energies (63 atoms, 8 k-points, bands at 2 k-points): 90 s on 32 vCPUs (AMD EPYC).", "Together these used 86 vCPU-minutes."]}}